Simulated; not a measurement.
{"formula": "Sb(SeO3)F", "space_group": "P2_1/m", "property": "infrared spectrum", "method": {"name": "r²SCAN+rVV10, from the harmonic vibrations at Γ and the Born charges, with the response to a field in r²SCAN", "program": "dft", "known_error": "In our tests of r²SCAN on 200 measured infrared and Raman lines of 41 crystals, half of the frequencies were within 1.6% and nine in ten within 7%, soft ones worst, but no intensity was compared with a measurement."}, "notes": ["By symmetry, the optical modes are 11Ag + 7Bg, seen in Raman spectra alone; and 6Au + 9Bu, seen in infrared spectra alone.", "Only a few kinds of bond are examined in naming a mode's motion, so it may also stretch others.", "The lines are at their harmonic, transverse frequencies, and a negative one is imaginary. Stability away from Γ wasn't calculated. Intensities are areas, averaged over directions and for a mole of the formula as it's written. A relative one has the largest as 100, and is null where symmetry forbids the line. Brackets give the direction of the field that is absorbed. Only the main shares of the kinetic energy are given.", "The values leave out spin–orbit coupling.", "The remaining notes are on the crystal's structure and ground state.", "The gap in r²SCAN+rVV10 is typically 20 to 30% too narrow, by our tests."], "caution": "Some of these results are doubtful; see the notes after them.", "values": {"infrared_active_lines": 15, "strongest_line_cm-1": null, "as_calculated_for_the_unstable_structure": {"strongest_line_cm-1": 654, "its_intensity_km_per_mol": 1628, "total_intensity_km_per_mol": 4785, "highest_polar_longitudinal_frequency_cm-1": 860, "lines": [{"frequency_cm-1": -33, "symmetry": "Au (∥ b)", "relative_intensity": 0, "raman_active": false, "kinetic_energy": "O 74%", "motion": "turns SeO₃ groups"}, {"frequency_cm-1": -24, "symmetry": "Bg", "relative_intensity": null, "raman_active": true, "kinetic_energy": "O 76%, Sb 20%", "motion": "turns SeO₃ groups"}, {"frequency_cm-1": 50, "symmetry": "Bg", "relative_intensity": null, "raman_active": true, "kinetic_energy": "Se 50%, O 30%"}, {"frequency_cm-1": 64, "symmetry": "Ag", "relative_intensity": null, "raman_active": true, "kinetic_energy": "Sb 75%"}, {"frequency_cm-1": 78, "symmetry": "Ag", "relative_intensity": null, "raman_active": true, "kinetic_energy": "Se 53%, O 35%", "motion": "shifts SeO₃ groups"}, {"frequency_cm-1": 110, "symmetry": "Ag", "relative_intensity": null, "raman_active": true, "kinetic_energy": "Sb 43%, Se 33%"}, {"frequency_cm-1": 117, "symmetry": "Bu (⊥ b)", "relative_intensity": 3, "raman_active": false, "kinetic_energy": "Sb 40%, Se 32%, O 26%"}, {"frequency_cm-1": 118, "symmetry": "Bg", "relative_intensity": null, "raman_active": true, "kinetic_energy": "Sb 61%, O 39%"}, {"frequency_cm-1": 129, "symmetry": "Au (∥ b)", "relative_intensity": 52, "raman_active": false, "kinetic_energy": "Sb 48%, O 36%, Se 16%", "motion": "stretches Sb–O"}, {"frequency_cm-1": 162, "symmetry": "Au (∥ b)", "relative_intensity": 7, "raman_active": false, "kinetic_energy": "F 65%, O 18%, Se 17%"}, {"frequency_cm-1": 167, "symmetry": "Ag", "relative_intensity": null, "raman_active": true, "kinetic_energy": "Se 40%, Sb 25%, F 18%"}, {"frequency_cm-1": 170, "symmetry": "Bu (⊥ b)", "relative_intensity": 2, "raman_active": false, "kinetic_energy": "Se 38%, F 25%, O 24%"}, {"frequency_cm-1": 173, "symmetry": "Bg", "relative_intensity": null, "raman_active": true, "kinetic_energy": "F 77%, Se 17%"}, {"frequency_cm-1": 201, "symmetry": "Ag", "relative_intensity": null, "raman_active": true, "kinetic_energy": "F 41%, O 30%, Sb 26%"}, {"frequency_cm-1": 228, "symmetry": "Bg", "relative_intensity": null, "raman_active": true, "kinetic_energy": "O 79%", "motion": "stretches Sb–O"}, {"frequency_cm-1": 231, "symmetry": "Bu (⊥ b)", "relative_intensity": 16, "raman_active": false, "kinetic_energy": "O 56%, Sb 34%"}, {"frequency_cm-1": 234, "symmetry": "Bu (⊥ b)", "relative_intensity": 2, "raman_active": false, "kinetic_energy": "F 64%, O 20%"}, {"frequency_cm-1": 261, "symmetry": "Au (∥ b)", "relative_intensity": 0, "raman_active": false, "kinetic_energy": "O 85%", "motion": "turns SeO₃ groups"}, {"frequency_cm-1": 269, "symmetry": "Ag", "relative_intensity": null, "raman_active": true, "kinetic_energy": "O 54%, F 30%"}, {"frequency_cm-1": 285, "symmetry": "Au (∥ b)", "relative_intensity": 0, "raman_active": false, "kinetic_energy": "O 92%", "motion": "bends SeO₃ groups"}, {"frequency_cm-1": 351, "symmetry": "Bg", "relative_intensity": null, "raman_active": true, "kinetic_energy": "O 94%", "motion": "bends SeO₃ groups"}, {"frequency_cm-1": 437, "symmetry": "Ag", "relative_intensity": null, "raman_active": true, "kinetic_energy": "O 44%, F 38%", "motion": "bends SeO₃ groups"}, {"frequency_cm-1": 438, "symmetry": "Bu (⊥ b)", "relative_intensity": 20, "raman_active": false, "kinetic_energy": "F 49%, O 35%", "motion": "stretches Sb–F"}, {"frequency_cm-1": 444, "symmetry": "Ag", "relative_intensity": null, "raman_active": true, "kinetic_energy": "O 46%, F 39%"}, {"frequency_cm-1": 452, "symmetry": "Bu (⊥ b)", "relative_intensity": 24, "raman_active": false, "kinetic_energy": "O 48%, F 30%, Se 17%", "motion": "bends SeO₃ groups"}, {"frequency_cm-1": 497, "symmetry": "Ag", "relative_intensity": null, "raman_active": true, "kinetic_energy": "O 72%", "motion": "bends SeO₃ groups"}, {"frequency_cm-1": 501, "symmetry": "Bu (⊥ b)", "relative_intensity": 2, "raman_active": false, "kinetic_energy": "O 74%", "motion": "bends SeO₃ groups"}, {"frequency_cm-1": 654, "symmetry": "Ag", "relative_intensity": null, "raman_active": true, "kinetic_energy": "O 87%", "motion": "stretches Se–O antisymmetrically"}, {"frequency_cm-1": 654, "symmetry": "Au (∥ b)", "relative_intensity": 100, "raman_active": false, "kinetic_energy": "O 77%, Se 22%", "motion": "stretches Se–O antisymmetrically"}, {"frequency_cm-1": 668, "symmetry": "Bg", "relative_intensity": null, "raman_active": true, "kinetic_energy": "O 76%, Se 22%", "motion": "stretches Se–O antisymmetrically"}, {"frequency_cm-1": 702, "symmetry": "Bu (⊥ b)", "relative_intensity": 61, "raman_active": false, "kinetic_energy": "O 90%", "motion": "stretches Se–O antisymmetrically"}, {"frequency_cm-1": 846, "symmetry": "Bu (⊥ b)", "relative_intensity": 5, "raman_active": false, "kinetic_energy": "O 91%", "motion": "stretches Se–O symmetrically"}, {"frequency_cm-1": 851, "symmetry": "Ag", "relative_intensity": null, "raman_active": true, "kinetic_energy": "O 91%", "motion": "stretches Se–O symmetrically"}]}}, "structure": {"cell": {"a": 4.439, "b": 6.844, "c": 6.535, "beta": 100.81}, "sites": [["Sb", "2e", 0.152, 0.25, 0.3465], ["Se", "2e", 0.8163, 0.25, 0.8412], ["O", "2e", 0.1451, 0.25, 0.0339], ["O", "4f", 0.0944, 0.5665, 0.3112], ["F", "2e", 0.7015, 0.25, 0.2707]], "relaxed_in": "r²SCAN+rVV10", "starting_structure": "a calculated one, made by putting other elements into a structure from the Materials Project or the Crystallography Open Database and relaxing it with the learned potential PET-OMat"}, "ground_state": {"method": "r²SCAN+rVV10", "program": "dft", "energy_above_hull_meV_per_atom": 45, "magnetic_order": "none"}, "notes_on_the_results": {"notes": ["No line or strength counts as a value, since the structure is unstable.", "The Born charges, as means over directions and each element's atoms, are 4.54 for Sb, 2.86 for Se, −2.00 for O and −1.41 for F. A line's dipole needn't follow from the mean Born charges, since their principal values run from 3.44 to 5.99 for Sb, from 1.50 to 3.66 for Se, from −4.26 to −0.66 for O and from −2.70 to −0.62 for F.", "An imaginary frequency means that in r²SCAN+rVV10 the crystal would distort along that vibration. Moving the atoms along the vibration at 33i cm⁻¹ would lower the space group to P2_1."]}, "run_times": {"this_property": ["r²SCAN+rVV10 finite-difference Γ-point phonons with their ground state (12 atoms, 48 k-points): 51 s on 16 vCPUs (Intel Xeon).", "r²SCAN DFPT permittivity and Born charges with their ground state (12 atoms, 48 k-points, further k-points of its own for the field's response): 18 s on 16 vCPUs (AMD EPYC).", "Together these used 18 vCPU-minutes."]}}